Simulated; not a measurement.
{"formula": "ZnTiF6", "space_group": "R-3", "property": "point defect", "of": {"defect": "interstitial F"}, "method": {"name": "r²SCAN supercell at one k-point, searched from several starting structures in PBEsol, relaxed in VASP, given its energies by single points in our DFT code, corrected for its size, and set against HSE06's band edges", "program": "VASP 6.6.1 for the supercells' structures, with our DFT code for their energies, our DFT code for the band edges and the permittivity, and pydefect 0.10.1 for the correction", "known_error": "This sort of defect wasn't checked systematically, but donors' levels deeper than 0.1 eV were 0.4 eV from measured ones on average, and anion vacancies' 0.6 eV; formation energies were 0.5 eV off for Schottky and Frenkel pairs, nearly all in halides, and a like calculation of neutral oxygen vacancies was 0.8 eV off. All those tests but the oxygen vacancies' had VASP's energies for the supercells, and not our DFT code's. The cells weren't relaxed again in our DFT code, which would usually change the energies only slightly. A capture's relaxation and emission peak are more sensitive to that."}, "notes": ["Charges from +1 to −1 were calculated, in a supercell of 64 atoms whose images lie 10.3 Å apart. There, at one mean-value k-point, away from Γ, VASP relaxed nine defect structures with PBEsol, and then, with r²SCAN, the best at each charge that the defect held. A relaxation stops, often at its first step in the second functional, once it is predicted to gain under 4 meV more in the first or 8 meV in the second, and that gain is counted. One that runs out of steps may have up to 50 meV left. The size correction (after Kumagai and Oba) uses a static permittivity of 8.3 to 9.2 by axis.", "The remaining notes are on the crystal's structure and ground state.", "The gap of a halide in r²SCAN is typically 25 to 35% too narrow, by our tests."], "caution": "Some of these results are doubtful; see the notes after them.", "structure": {"cell": {"a": 5.147, "c": 13.513}, "sites": [["Zn", "3a", 0, 0, 0], ["Ti", "3b", 0, 0, 0.5], ["F", "18f", 0.0135, 0.4004, 0.2468]], "relaxed_in": "r²SCAN", "starting_structure": "a calculated one from the Materials Project"}, "values": {"host_band_gap_eV": 6.54, "stable_charges": [1, 0, -1], "transition_levels": [{"charges": "+1/0", "above_valence_band_eV": 1.5, "below_conduction_band_eV": 5.04}, {"charges": "0/-1", "above_valence_band_eV": 2.35, "below_conduction_band_eV": 4.19}], "formation_energy_with_fermi_level_at_valence_band_top_eV": {"+1": 0.83, "0": 2.33, "-1": 4.68}, "formation_energy_with_fermi_level_in_mid_gap_eV": 1.41, "growth_for_these_energies": {"favours_the_defect": "most", "chemical_potentials_from_elements_at_0_K_eV": {"F": -1.09}, "in_equilibrium_with": ["F₂ gas at 1000 K and 1 bar"]}, "opposite_growth": {"chemical_potentials_from_elements_at_0_K_eV": {"F": -3.89}, "in_equilibrium_with": ["elemental Zn", "solid TiF₃ from the Materials Project"], "adds_to_formation_energy_eV": 2.8}, "unpaired_electrons": {"+1": 0, "0": 1, "-1": 0}, "capture_of_a_carrier": {"charge_before": 0, "captures": "electron", "zero_phonon_line_eV": 4.19, "relaxation_energy_eV": 2.51, "mean_phonon_energy_meV": 61, "huang_rhys_factor": 40.8, "classical_barrier_to_nonradiative_capture_eV": 0.28, "emission_peak_if_radiative_eV": 1.68, "emission_width_at_300_K_eV": 1.02}}, "ground_state": {"method": "r²SCAN", "program": "our DFT code", "energy_above_hull_meV_per_atom": 0, "magnetic_order": "none"}, "notes_on_the_results": {"notes": ["Aligned by the mean electrostatic potential, HSE06's valence-band top lies 1.31 eV below r²SCAN's, and its conduction-band bottom 0.67 eV above r²SCAN's, whose gap is 4.56 eV with the supercell's settings. Unless it is said below, a deep level stays put while those edges move, so its depth changes by that edge's shift.", "The formation energies and levels are from single points in our DFT code with r²SCAN, at the same k-point, on the structures that VASP relaxed: the perfect cell's and the defect's at charges of +1, 0 and −1. The elements' energies are our DFT code's too, as the chemical potentials are. The structures, the spins, the orbitals that decide which states count and the relaxation that follows a capture are VASP's. So are r²SCAN's own gap and band edges above, and the energy by which the perfect crystal traps a carrier, which therefore compares only roughly with the energies here.", "At a charge of −1, it has 1 Ti at 1.92 Å, 1 Zn at 2.07 Å and 2 F at 2.27 Å, and one F atom has moved 0.9 Å away from it. At a charge of 0, with one unpaired electron and 89% of the atoms' spin on two F, it has 2 F at 1.87 to 2.23 Å and 1 Ti at 2.00 Å, and one F atom has moved 0.8 Å away from it. At a charge of +1, it has 2 F at 1.71 Å.", "From its element at 0 K, whatever else that would form, it costs 1.09 eV less.", "At a charge of 0 the defect can capture an electron from the conduction-band bottom, which frees 4.19 eV. The atoms then move, by 5.6 amu^½ Å in mass-weighted distance, and give 2.51 eV to phonons, so the emission peaks at 1.68 eV. Of that relaxation, 0.59 eV is the correction for the cell's size, mostly for the ions' polarisation beyond it. The motion and its forces are only those within the cell. By the forces that set off that motion, the phonons' mean energy is 61 meV, and so the Huang–Rhys factor is 41. That makes the band 0.93 eV wide at half its height in the cold, and 1.02 eV at 300 K. The two states' parabolas cross 0.28 eV up, which is the classical barrier to capture without light. Any error in HSE06's gap passes into these energies. Stiff modes rule the phonons' mean energy, so the Huang–Rhys factor is a lower bound. The electron is taken from its band's edge, though by this method it first traps itself in this crystal, by 1.21 eV, which would lower the zero-phonon line by as much. In our tests in GaN, this method's emission peaks were 0.15 to 0.9 eV too low.", "F₂ is taken as no richer than at 1000 K and 1 bar, and all else is at 0 K. With the Fermi level less than 1.86 eV below the conduction-band bottom its energy is below zero, so it would form until it had pushed the Fermi level back.", "Each charge's spin was chosen at a k-point that splits degenerate levels, and in PBEsol unless another came close there, so a higher one may be the true one. Only its likeliest places were calculated, so a lower one may have been missed. Only the nearest neighbours are listed, so longer bonds may be left out. HSE06 often makes so wide a gap too narrow, by a few tenths of an eV or, in the widest, by over 2 eV, so levels may lie further from one edge or both than is given, and one just inside the true gap may be missed. The edges' error also passes into the formation energies of charged states, and of those with a shallow or localised carrier.", "The remaining notes are on the crystal's structure and ground state.", "An estimate puts this formula's other structure higher. It rests on a stored DFT result in ABINIT's r²SCAN, shifted by a fit to the scale of our DFT code's r²SCAN. Only the shift depends on a structure that a learned potential relaxed."]}, "run_times": {"this_property": ["Our DFT code, r²SCAN single point (8 atoms, 98 k-points): 4 s on 4 vCPUs (AMD EPYC).", "Our DFT code, HSE06 single point (8 atoms, 4×4×4 k-mesh): 8 s on 16 vCPUs (AMD EPYC).", "Our DFT code, r²SCAN single point with band energies (8 atoms, 6×6×6 k-mesh, bands at 4 k-points): 6 s on 4 vCPUs (Intel Xeon).", "Our DFT code, r²SCAN DFPT Γ-point phonons, permittivity and Born charges with their ground state (8 atoms, 98 k-points, further k-points of its own for the field's response): 15 s on 16 vCPUs (AMD EPYC).", "pydefect, finite-size charge corrections, 11 runs: 2 to 3 s each on 4 vCPUs (AMD EPYC), summing to 24 s.", "Our DFT code, r²SCAN single point, 4 runs (1 k-point): from 24 s (65 atoms, charged cell) to 60 s (65 atoms, spin-polarised) on 4 vCPUs (Intel Xeon), summing to 2.4 min.", "Its runs, timed or not, include those on the perfect crystal, and any on an element, but not those behind its hull of competing phases."]}}